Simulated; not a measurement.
{"formula": "CsYNiCl6", "space_group": "P312", "property": "effective masses", "method": {"name": "r²SCAN+U+rVV10 without spin–orbit coupling or phonons, as the bare bands' conductivity masses, averaged over each edge's carriers at 300 K", "program": "The DFT code and BoltzTraP2 26.3.1"}, "notes": ["A carrier's mass is the harmonic mean over directions.", "The distance to the next band is the least at one k-point, among the states within 0.1 eV of the edge.", "A density-of-states mass is that of one band with both spins which would hold as many carriers.", "The moments are held in their order, which a real crystal may have lost at 300 K. Another order, even of nearly the same energy, can halve or double a heavy mass.", "Values are capped at 50 mₑ. A heavier mass is only rough, and the interpolation's noise can make it far too light.", "These masses can depend strongly on the U, and with the same U two codes differed by a quarter in one of our tests. Real carriers in such a crystal may hop as small polarons, which are left out.", "Coordinates of k are in the reciprocal axes of the conventional cell.", "The remaining notes are on the crystal's structure and ground state.", "In our tests on five chlorides and bromides, the gap in r²SCAN with a U was up to 1.5 eV too narrow.", "r²SCAN+U+rVV10 can choose the wrong magnetic order, or give one to a crystal that really has none."], "caution": "Some of these results are doubtful; see the notes after them.", "values": {"electron_mass_mₑ": 33, "electron_masses_by_direction_mₑ": {"in the ab plane": 27, "along c": "over 50"}, "electron_density_of_states_mass_mₑ": 13, "effective_density_of_conduction_states_at_300_K_per_cm3": 1.2e+21, "conduction_bottom_at": "near k = (0.33, 0.33, 0.17)", "distance_to_the_next_conduction_band_of_its_spin_eV": 0.0, "distance_to_the_conduction_bottom_of_the_other_spin_eV": 1.6, "hole_mass_mₑ": 8.5, "hole_masses_by_direction_mₑ": {"in the ab plane": 7.8, "along c": 10}, "hole_density_of_states_mass_mₑ": 7.3, "effective_density_of_valence_states_at_300_K_per_cm3": 5e+20, "valence_top_at": "near k = (0, 0, 0.09)", "distance_to_the_next_valence_band_of_its_spin_eV": 0.0, "distance_to_the_valence_top_of_the_other_spin_eV": 0.28}, "structure": {"cell": {"a": 6.542, "c": 7.764}, "sites": [["Cs", "1a", 0, 0, 0], ["Y", "1d", "1/3", "2/3", 0.5], ["Ni", "1f", "2/3", "1/3", 0.5], ["Cl", "6l", 0.3777, 0.0241, 0.3148]], "relaxed_in": "r²SCAN+U+rVV10 (U = 2.4 eV on Ni)", "starting_structure": "a calculated one from the Alexandria database"}, "ground_state": {"method": "r²SCAN+U+rVV10", "program": "dft", "energy_above_hull_meV_per_atom": 62, "magnetic_order": "ferromagnetic", "kind_of_order_is_decided_in_this_method": false}, "notes_on_the_results": {"notes": ["Electrons, whose edge lies at a point near k = (0.33, 0.33, 0.17): 27.1 mₑ in the ab plane and 55 along c, with a harmonic mean of 32.7. Their density-of-states mass, that of one band with both spins which would hold as many carriers as all their valleys do, is 13.1 mₑ. At the edge's own wavevector, the next band of its spin lies 0.07 eV higher. Among the states within 0.1 eV of the edge, that vertical distance falls to zero. The other spin's edge lies about 1.60 eV higher.", "The remaining notes are on the crystal's structure and ground state.", "The magnetic order is undecided, since the lowest states are too close to rank with confidence."], "on_the_method": {"known_error": "We have no test on magnets or on bands as narrow as its electrons' and holes', whose masses depend strongly on the functional and the U, and whose real carriers often hop as small polarons."}}, "run_times": {"this_property": ["r²SCAN+U+rVV10 single point with band energies, 5 runs (9 atoms, 150 k-points, spin-polarised): from 16 s (bands at 35 k-points) to 68 s (bands at 320 k-points) on 16 vCPUs, summing to 2.8 min.", "r²SCAN+U+rVV10 single point with band energies (9 atoms, 150 k-points, bands at 2 k-points, spin-polarised): 42 s on 4 vCPUs (Intel Xeon).", "BoltzTraP2, band interpolation and Boltzmann transport (9 atoms, 9 bands, 215 irreducible k-points): 5 s on 4 vCPUs (AMD EPYC).", "Together these used 48 vCPU-minutes."]}}